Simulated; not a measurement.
{"formula": "Cr2Rh3Zn", "space_group": "Pmmm", "property": "magnetocrystalline anisotropy and orbital moments", "method": {"name": "r²SCAN with spin–orbit coupling, in the projected form, by second variation, summed by tetrahedra", "program": "dft", "known_error": "On 20 ferromagnetic metals in our tests, given their measured structures and orders, it had the measured easy direction for 16 and the anisotropy constant within a factor of two for 10, but another order can reverse its sign. r²SCAN has no unique form for spins that can tilt. On 60 random magnets with small cells, in the DFT code but with smearing, older PAW data and coarser k-meshes, the spin–orbit part in its multicollinear form, which we trust less, differed from the projected form's by a median of 21%, and had the other sign for 6. In the projected form, second variation came within 10% of self-consistent runs for 56 of the 58 of those that had both."}, "notes": ["In the calculated order, spins are opposed in all of the Cr–Cr pairs at 2.79 Å and in none at 3.49 Å. The real crystal's pattern can be another.", "An element's sites are numbered as they come in the structure.", "The remaining notes are on the crystal's structure and ground state.", "r²SCAN puts the magnetic metals Cr, Fe and Co too low in energy beside many of their compounds, so one that has been made can seem unstable, most of all where that element is among its competing phases.", "r²SCAN can give a metal moments that are too large, or that the real one lacks, and can choose the wrong order.", "r²SCAN's large moments on Cr made several metals' volumes over 5% too large in our tests."], "structure": {"cell": {"a": 2.786, "b": 3.487, "c": 8.348}, "sites": [["Cr", "2q", 0, 0, 0.1675], ["Rh", "1f", 0.5, 0.5, 0], ["Rh", "2t", 0.5, 0.5, 0.3317], ["Zn", "1c", 0, 0, 0.5]], "relaxed_in": "r²SCAN", "starting_structure": "a calculated one from the Alexandria database"}, "values": {"anisotropy_constant_MJ_per_m3": 1.24, "anisotropy_energy_meV_per_magnetic_atom": 0.31, "easy_axis": "c", "hard_axis": "b", "direction_is_clear_of_the_k_point_error": true, "orbital_moments_μB": {"spins along c": {"Cr": 0.017}, "spins along a": {"Cr": 0.011}}}, "ground_state": {"method": "r²SCAN", "program": "dft", "energy_above_hull_meV_per_atom": 37, "magnetic_order": "antiferromagnetic"}, "notes_on_the_results": {"notes": ["Spin–orbit coupling is added to the collinear state by second variation. In r²SCAN the spin moments within atomic spheres are Cr ±2.75 μB.", "The easiest direction is c. Spins along a cost 0.313 meV per magnetic atom more, and along b, the hardest, 0.601. The barrier between the first two is K = 1.24 MJ/m³, to within about 0.05 from the k-points and how they are summed.", "In meV per magnetic atom, the energy along a less that along c is made of +0.272 from spin–orbit coupling in second variation with smearing, +0.012 from removing the smearing and +0.029 from the dipolar fields between the atoms (without a sample's shape). Half the change in each element's spin–orbit energy is Cr +0.026, Rh +0.235, Zn +0.002. That splits what two elements cause together equally between them, and would add up to the first part if second order were exact.", "Orbital moments are means over a site's atoms, projected on orthogonalised (Löwdin) atomic orbitals, in second variation, and positive where parallel to the atom's spin.", "The dipolar part is summed over the spin density of the run without spin–orbit coupling. It leaves out each atom's field on itself, taking an atom to be all the points that lie nearest to it. With touching spheres as the atoms, it would be +0.030 meV per magnetic atom, in place of +0.029.", "In its projected form, r²SCAN sees the spin density only along the direction that is being tested, so a tilt of the spins away from that direction has no exchange field.", "The finest k-mesh has 3,080 points. The directions' energies are summed on it by tetrahedra, which have no smearing but converge more slowly with the k-mesh. The density, the spin and orbital moments and the elements' shares have a Gaussian smearing of 0.1 eV. The PAW data and the cutoff, of 528 eV, are the defaults of the DFT code.", "The anisotropy is for 0 K, and includes the dipolar energy. We haven't tested the orbital moments against measurements. The anisotropy belongs to the distorted crystal, and can be quite different in space group P4/mmm, with which the relaxation began.", "The remaining notes are on the crystal's structure and ground state.", "The crystal's relaxation began in space group P4/mmm with 6 atoms in the primitive cell, and didn't keep that symmetry."]}, "run_times": {"this_property": ["r²SCAN single point (12 atoms, 385 k-points, spin-polarised): 23 s on 8 vCPUs (Intel Xeon).", "NumPy and SciPy, dipolar sum over the spin density: 4 s on 8 vCPUs (Intel Xeon).", "r²SCAN single point with force-theorem magnetic anisotropy, continued from the converged state (12 atoms, 385 k-points, 3,080-point k-mesh for the non-self-consistent bands, spin-polarised): 5.3 min on 8 vCPUs (Intel Xeon).", "Together these used 46 vCPU-minutes."]}}